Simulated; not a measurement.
{"formula": "Sr(OH)Cl·4H2O", "space_group": "P-1", "property": "electronic permittivity and Born charges", "method": {"name": "HSE06 perturbation theory, with the ions held, on the structure from r²SCAN+rVV10", "program": "dft", "known_error": "In our tests of HSE06 on 19 crystals without moments, the electronic permittivity was typically 2% from the measured one, and at worst 35% too low, but no tested crystal was molecular or hydrogen-bonded."}, "notes": ["The indices and the reflectance, at normal incidence, hold well below the gap and above the vibrations, and the polarisability is by Clausius and Mossotti's relation. A single permittivity is a mean over directions, and the single index and the reflectance follow from the mean electronic permittivity. The principal indices are listed lowest first, and the birefringence is their spread.", "Tensors have x along a and y in the plane of a and b, and a Born tensor is that of the atom at its site's listed position, with a row for each direction of the field. An element's sites are numbered in the structure's order.", "The structure's stability wasn't tested in HSE06.", "The remaining notes are on the crystal's structure and ground state.", "The gap in r²SCAN+rVV10 is typically 20 to 30% too narrow, by our tests."], "values": {"electronic_permittivity": 2.37, "refractive_index": 1.54, "principal_refractive_indices": [1.523, 1.544, 1.55], "birefringence": 0.028, "reflectance_below_the_gap": 0.045, "electronic_polarisability_Å3_per_formula_unit": 11.6, "electronic_permittivity_tensor": [[2.4, 0.03, 0], [0.03, 2.33, 0], [0, 0, 2.38]], "born_charges_e": [{"site": "Sr", "mean": 2.43, "tensor": [[2.39, -0.01, 0], [-0.01, 2.54, -0.01], [0, -0.01, 2.35]]}, {"site": "O1", "mean": -1.22, "tensor": [[-1.27, -0.02, 0.11], [0.02, -0.91, 0], [0.16, -0.04, -1.49]]}, {"site": "O2", "mean": -1.21, "tensor": [[-1.42, 0.01, -0.2], [0.03, -0.91, 0], [-0.24, 0.04, -1.29]]}, {"site": "O3", "mean": -1.33, "tensor": [[-1.45, -0.15, 0.18], [-0.09, -0.95, 0.08], [0.14, 0.11, -1.6]]}, {"site": "O4", "mean": -1.2, "tensor": [[-1.39, 0.11, -0.06], [0.07, -1.01, 0.03], [-0.02, -0.01, -1.2]]}, {"site": "O5", "mean": -1.56, "tensor": [[-1.9, -0.06, 0.14], [-0.04, -0.84, 0.03], [0.13, 0.02, -1.93]]}, {"site": "H1", "mean": 0.47, "tensor": [[0.42, 0.02, 0.16], [-0.03, 0.46, 0.17], [0.14, 0.18, 0.55]]}, {"site": "H2", "mean": 0.53, "tensor": [[0.63, 0.38, -0.14], [0.35, 0.62, -0.19], [-0.13, -0.18, 0.33]]}, {"site": "H3", "mean": 0.48, "tensor": [[0.33, -0.11, 0.03], [-0.15, 0.48, -0.16], [0.05, -0.2, 0.62]]}, {"site": "H4", "mean": 0.74, "tensor": [[0.81, 0.02, -0.59], [0.03, 0.27, -0.07], [-0.62, -0.07, 1.15]]}, {"site": "H5", "mean": 0.78, "tensor": [[0.5, -0.03, -0.52], [-0.02, 0.26, -0.01], [-0.47, 0, 1.57]]}, {"site": "H6", "mean": 0.73, "tensor": [[1.38, 0.06, 0.47], [0.06, 0.25, 0.05], [0.47, 0.06, 0.57]]}, {"site": "H7", "mean": 0.68, "tensor": [[1.05, 0.01, 0.52], [0.02, 0.28, -0.01], [0.5, -0.03, 0.71]]}, {"site": "H8", "mean": 0.52, "tensor": [[0.58, -0.29, -0.15], [-0.27, 0.59, 0.03], [-0.18, 0.1, 0.39]]}, {"site": "H9", "mean": 0.34, "tensor": [[0.46, 0.12, 0.06], [0.14, 0.24, 0.06], [0.06, 0.04, 0.32]]}, {"site": "Cl", "mean": -1.18, "tensor": [[-1.13, -0.08, 0.01], [-0.12, -1.36, -0.01], [0, 0, -1.06]]}]}, "structure": {"cell": {"a": 5.94, "b": 7.181, "c": 7.618, "alpha": 89.89, "beta": 72.02, "gamma": 88.76}, "sites": [["Sr", "2i", 0.1729, 0.4488, 0.2158], ["O", "2i", 0.1449, 0.6656, 0.9354], ["O", "2i", 0.1786, 0.669, 0.4989], ["O", "2i", 0.1943, 0.3123, 0.6844], ["O", "2i", 0.4611, 0.3272, 0.903], ["O", "2i", 0.4789, 0.2997, 0.351], ["H", "2i", 0.1123, 0.7931, 0.9797], ["H", "2i", 0.1179, 0.1914, 0.7033], ["H", "2i", 0.153, 0.7935, 0.4576], ["H", "2i", 0.2947, 0.674, 0.8275], ["H", "2i", 0.3053, 0.3112, 0.5523], ["H", "2i", 0.3152, 0.682, 0.5501], ["H", "2i", 0.365, 0.3193, 0.8169], ["H", "2i", 0.4626, 0.7952, 0.1031], ["H", "2i", 0.4549, 0.1701, 0.3283], ["Cl", "2i", 0.1633, 0.0084, 0.2125]], "relaxed_in": "r²SCAN+rVV10", "starting_structure": "a calculated one from the Materials Project"}, "ground_state": {"method": "r²SCAN+rVV10", "program": "dft", "energy_above_hull_meV_per_atom": 0, "magnetic_order": "none"}, "notes_on_the_results": {"notes": ["Light that passes straight through the layers has indices of 1.544 and 1.548, which differ by 0.004."]}, "run_times": {"this_property": ["HSE06 single point (32 atoms, 12 k-points): 21 s on 16 vCPUs (Intel Xeon).", "HSE06 DFPT permittivity and Born charges with their ground state (32 atoms, 12 k-points, further k-points of its own for the field's response): 2.0 min on 16 vCPUs (Intel Xeon).", "Together these used 38 vCPU-minutes."]}}